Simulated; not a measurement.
{"material": "amorphous SiO₂/largely crystalline HfO₂ with an oxide layer of 75% Ge and 25% Ca", "family": "dipole layers between amorphous silica and largely crystalline hafnia", "design": {"dopant": "Ge", "codopant": "Ca", "share": 25}, "added_cations_1e14_per_cm2": {"Ca": 1.81, "Ge": 5.44}, "method": "Learned potentials made this structure. NEP89 quenched the two films, and PET-MAD relaxed them, and then, with every mass set to 25 u, melted the middle of the stack at 5000 K, held it at 3200 K for 4.5 ps, cooled it to 1400 K in 9 ps and then to 100 K, and relaxed it. r²SCAN at 500 eV (PAW, Γ point, dipole correction) then relaxed it for up to 12 steps, towards 0.12 eV/Å. Atoms tagged 0 stayed where the potentials put them, and those tagged 2 moved as one body. The undoped stacks' and crystalline oxides' values were calculated beforehand in the DFT code, with the same PAW files. A threshold shift is the vacuum step of a blank, which is the same stack with a layer of HfO₂, less this stack's.", "check_against_measurements": "This method missed its check: for six elements, differences between mean shifts were 0.32 V off, where 0.25 was allowed and predicting no change gives 0.44. That supports a large change's direction, and not its size. The other quantities are unchecked. No measured shift was compared for Ca. No measured shift was compared for Ge.", "limits": "There is no silicon channel, gate metal or fixed charge, and the layer was put at the interface by hand. The potentials have no explicit long-range electrostatics. PET-MAD's energies favour large dipoles more than r²SCAN's do, so it probably exaggerates differences between layers. The slab's free faces can set its gap. The melt's height is fixed by an assumed volume for each oxide, which the added thickness mostly repeats.", "note": "This is one small glass. Its step scatters from glass to glass by 0.6 to 1.2 V, depending on the layer, so only the mean of many is a prediction. A state's shares are as the DFT code divides it among the atoms, and another division would give other shares.", "zero_of_the_shifts": "The blank only adds HfO₂ to HfO₂, which should shift nothing, yet its vacuum step lies 0.26 ± 0.05 V from that of the stack with no layer, for an unknown cause. So the zero of these shifts is unsure by about that much, and those from the blank were mostly more negative than the measured ones. This layer's mean shift is negative from the blank and positive from the stack with no layer, so the calculation doesn't show which way it moves a threshold.", "threshold_shift_of_all_cells_V": {"mean": -0.26, "standard_error": 0.087, "cells": 128, "mean_from_the_stack_with_no_layer": 0.005}, "r2SCAN": {"vacuum_step_hafnia_less_silica_eV": -1.327, "slab_gap_eV": 3.986, "highest_filled_state_shares": {"O": 0.95, "Si": 0.0, "Hf": 0.05, "Ge": 0.0, "Ca": 0.0}, "lowest_empty_state_shares": {"O": 0.58, "Si": 0.01, "Hf": 0.13, "Ge": 0.26, "Ca": 0.01}, "threshold_shift_V": -0.617, "largest_force_left_eV_per_angstrom": 0.099, "dopants": {"Ca": {"effective_coordination_number": 5.46, "oxygen_bond_angstrom": 2.359, "share_of_its_oxygens_on_Si": 0.25, "share_of_its_oxygens_on_Hf": 0.67}, "Ge": {"effective_coordination_number": 3.98, "oxygen_bond_angstrom": 1.764, "share_of_its_oxygens_on_Si": 0.15, "share_of_its_oxygens_on_Hf": 0.6}}, "Si_O_Si_bridges": 46, "oxygens_on_one_Si": 4, "O_O_bonds": 0}, "structure_from_the_learned_potentials": {"cell_angstrom": [10.5, 10.5, 29.0], "elements": "O O O O O Si Si O Si Si Si Si O O O O O O Si O O O Si O Si Si O Si Si O O O O O O Si O O O O Si O O O O Si Si Si O O O Si Si Si O O O O O O O Si O O O Si O O Si Si O O Hf Hf O Hf Hf O Hf O O O O O Hf O O O O Hf O O Hf Hf Hf Hf Hf O Hf O O Hf Hf O O O O O O O O Hf O O Hf O Hf O O O O O Hf O O Hf O O O O O Hf O O O O Hf O Hf O O O Hf O O O O O Ge Ge O O O O Ca Ge O O Ca Ge O O O O Ge Ge", "tags": "1110001010101101001111000100110001011100111010110101001111011100011100002121211222111211111221211111222121112222222222212111111221222111211212221111111111111111111111", "positions_angstrom": [[7.533, 0.544, 10.1], [1.583, 8.103, 10.185], [8.233, 0.325, 12.63], [3.056, 2.138, 5.275], [9.836, 2.84, 7.568], [6.588, 8.017, 8.525], [9.254, 7.847, 11.224], [6.633, 6.939, 7.32], [2.96, 8.266, 9.361], [5.746, 5.693, 6.833], [5.951, 3.651, 11.295], [9.728, 3.36, 6.014], [9.357, 9.257, 10.418], [3.353, 1.542, 12.753], [7.892, 8.933, 8.37], [1.859, 3.191, 11.539], [4.562, 0.267, 6.442], [6.863, 2.815, 7.508], [6.595, 6.743, 11.446], [10.026, 3.943, 10.373], [7.027, 2.573, 11.862], [6.45, 7.294, 9.937], [1.737, 2.535, 6.109], [1.404, 1.349, 7.185], [3.181, 6.99, 6.688], [10.48, 5.438, 10.006], [0.522, 5.616, 8.517], [4.098, 9.515, 7.309], [9.512, 1.055, 13.29], [3.813, 9.403, 12.953], [2.936, 9.624, 8.461], [5.341, 8.984, 8.198], [10.031, 4.957, 6.139], [10.062, 2.108, 12.2], [1.696, 6.51, 6.287], [0.405, 2.713, 10.973], [4.063, 8.363, 10.535], [2.708, 7.189, 12.491], [3.284, 7.019, 8.323], [5.412, 4.876, 8.194], [4.39, 0.383, 13.194], [0.542, 1.688, 9.706], [6.634, 5.12, 11.352], [1.871, 3.975, 6.877], [4.514, 3.768, 12.026], [6.883, 3.196, 5.913], [1.394, 7.232, 11.564], [3.124, 3.127, 12.546], [3.531, 8.483, 6.186], [1.172, 5.724, 11.068], [0.426, 2.668, 5.153], [4.038, 8.056, 12.121], [5.512, 3.273, 8.308], [0.095, 1.511, 8.14], [9.349, 6.576, 10.194], [7.898, 7.512, 12.05], [0.033, 7.798, 12.238], [7.215, 7.793, 15.52], [6.562, 4.777, 5.784], [4.478, 0.566, 14.797], [5.693, 0.409, 12.208], [8.588, 10.093, 9.24], [9.449, 0.382, 8.043], [4.343, 6.039, 6.108], [8.344, 2.953, 5.306], [7.112, 0.957, 11.644], [5.575, 2.97, 9.864], [5.37, 7.199, 12.411], [0.892, 5.282, 6.979], [4.426, 1.811, 6.066], [4.299, 2.592, 7.489], [5.72, 2.302, 5.218], [7.42, 1.786, 23.417], [0.376, 2.89, 19.751], [2.167, 0.643, 23.836], [0.281, 8.127, 19.752], [3.919, 1.793, 23.417], [5.66, 9.448, 20.205], [9.253, 0.261, 18.512], [2.164, 5.897, 23.844], [0.416, 3.046, 21.838], [9.167, 8.336, 23.786], [5.708, 6.885, 20.086], [9.564, 6.756, 16.87], [4.152, 2.498, 19.74], [5.671, 0.643, 23.84], [4.1, 3.851, 18.274], [0.935, 6.527, 18.874], [0.329, 9.46, 18.255], [7.442, 2.849, 19.763], [8.998, 1.695, 14.715], [0.414, 5.572, 22.03], [3.914, 7.047, 23.414], [2.029, 0.207, 18.219], [9.167, 9.704, 22.308], [5.592, 5.382, 18.691], [7.258, 8.189, 19.612], [5.667, 4.079, 20.278], [9.099, 5.55, 18.451], [9.015, 7.006, 19.828], [9.164, 5.895, 23.847], [0.416, 1.789, 23.417], [5.668, 9.708, 22.311], [6.434, 2.87, 15.448], [5.666, 5.899, 23.844], [2.261, 9.22, 20.023], [2.97, 8.909, 17.454], [5.492, 8.514, 17.854], [7.419, 0.321, 22.019], [5.666, 3.085, 23.791], [9.168, 3.081, 23.8], [2.166, 9.71, 22.308], [2.163, 8.338, 23.78], [0.416, 8.298, 21.827], [7.417, 7.044, 23.416], [0.416, 0.325, 22.022], [9.166, 4.454, 22.325], [7.426, 3.044, 21.838], [5.663, 8.339, 23.786], [1.649, 8.456, 14.911], [3.917, 8.299, 21.828], [2.344, 1.559, 19.756], [2.205, 5.066, 18.245], [2.056, 4.167, 20.082], [9.529, 9.453, 15.686], [4.898, 10.12, 16.515], [0.154, 4.153, 18.109], [7.421, 8.293, 21.83], [3.916, 5.571, 22.031], [5.909, 1.644, 19.488], [3.92, 0.325, 22.024], [5.667, 4.459, 22.322], [2.168, 3.084, 23.792], [0.41, 1.483, 18.246], [9.246, 4.228, 20.221], [7.43, 4.273, 18.356], [0.415, 7.046, 23.414], [8.126, 9.122, 17.908], [4.122, 8.213, 19.621], [9.165, 0.638, 23.838], [9.079, 9.513, 20.202], [7.419, 5.571, 22.03], [2.164, 4.457, 22.32], [3.918, 3.046, 21.835], [0.286, 0.097, 13.599], [3.649, 6.415, 18.779], [3.929, 0.942, 17.654], [1.437, 0.525, 16.16], [7.525, 1.647, 15.818], [1.788, 4.693, 15.115], [6.733, 0.114, 16.133], [2.966, 3.916, 13.997], [5.25, 5.654, 16.637], [2.196, 3.717, 16.549], [0.042, 2.653, 16.259], [0.646, 9.866, 15.14], [8.456, 1.766, 17.327], [0.185, 4.428, 14.737], [4.373, 3.077, 16.017], [8.651, 8.163, 16.475], [2.377, 6.143, 16.154], [7.176, 6.699, 18.044], [4.511, 8.128, 15.521], [9.089, 1.667, 19.964], [2.821, 7.844, 16.032], [5.912, 7.248, 16.545]]}, "structure_after_r2SCAN": {"cell_angstrom": [10.5, 10.5, 29.0], "elements": "O O O O O Si Si O Si Si Si Si O O O O O O Si O O O Si O Si Si O Si Si O O O O O O Si O O O O Si O O O O Si Si Si O O O Si Si Si O O O O O O O Si O O O Si O O Si Si O O Hf Hf O Hf Hf O Hf O O O O O Hf O O O O Hf O O Hf Hf Hf Hf Hf O Hf O O Hf Hf O O O O O O O O Hf O O Hf O Hf O O O O O Hf O O Hf O O O O O Hf O O O O Hf O Hf O O O Hf O O O O O Ge Ge O O O O Ca Ge O O Ca Ge O O O O Ge Ge", "tags": "1110001010101101001111000100110001011100111010110101001111011100011100002121211222111211111221211111222121112222222222212111111221222111211212221111111111111111111111", "positions_angstrom": [[7.63, 0.523, 10.111], [1.609, 8.096, 10.194], [8.43, 0.303, 12.607], [3.056, 2.138, 5.275], [9.836, 2.84, 7.568], [6.588, 8.017, 8.525], [9.304, 7.808, 11.217], [6.633, 6.939, 7.32], [2.976, 8.268, 9.361], [5.746, 5.693, 6.833], [6.105, 3.619, 11.259], [9.728, 3.36, 6.014], [9.425, 9.196, 10.378], [3.544, 1.502, 12.766], [7.892, 8.933, 8.37], [2.047, 3.108, 11.428], [4.562, 0.267, 6.442], [6.863, 2.815, 7.508], [6.658, 6.708, 11.417], [10.137, 3.887, 10.409], [7.178, 2.55, 11.84], [6.469, 7.276, 9.923], [1.737, 2.535, 6.109], [1.404, 1.349, 7.185], [3.181, 6.99, 6.688], [10.537, 5.393, 10.021], [0.522, 5.616, 8.517], [4.098, 9.515, 7.309], [9.756, 0.925, 13.283], [3.949, 9.363, 12.947], [2.936, 9.624, 8.461], [5.341, 8.984, 8.198], [10.031, 4.957, 6.139], [10.313, 2.043, 12.261], [1.696, 6.51, 6.287], [0.546, 2.659, 10.971], [4.096, 8.372, 10.518], [2.769, 7.171, 12.459], [3.284, 7.019, 8.323], [5.412, 4.876, 8.194], [4.569, 0.324, 13.196], [0.577, 1.642, 9.696], [6.778, 5.091, 11.304], [1.871, 3.975, 6.877], [4.678, 3.73, 11.993], [6.883, 3.196, 5.913], [1.444, 7.211, 11.559], [3.286, 3.07, 12.469], [3.531, 8.483, 6.186], [1.24, 5.7, 11.06], [0.426, 2.668, 5.153], [4.104, 8.02, 12.093], [5.512, 3.273, 8.308], [0.095, 1.511, 8.14], [9.384, 6.506, 10.231], [7.928, 7.529, 12.022], [0.075, 7.749, 12.24], [7.543, 7.508, 15.408], [6.562, 4.777, 5.784], [4.726, 0.472, 14.795], [5.872, 0.356, 12.222], [8.636, 10.06, 9.233], [9.449, 0.382, 8.043], [4.343, 6.039, 6.108], [8.344, 2.953, 5.306], [7.275, 0.931, 11.66], [5.671, 2.938, 9.848], [5.404, 7.112, 12.358], [0.892, 5.282, 6.979], [4.426, 1.811, 6.066], [4.299, 2.592, 7.489], [5.72, 2.302, 5.218], [7.809, 1.371, 23.307], [0.751, 2.517, 19.656], [2.556, 0.227, 23.727], [0.657, 7.761, 19.646], [4.308, 1.378, 23.307], [6.051, 9.06, 20.1], [9.604, -0.105, 18.453], [2.553, 5.481, 23.735], [0.806, 2.631, 21.728], [9.556, 7.92, 23.676], [6.086, 6.505, 19.962], [9.926, 6.486, 16.783], [4.533, 2.118, 19.59], [6.061, 0.227, 23.73], [4.476, 3.497, 18.132], [1.287, 6.157, 18.779], [0.685, 9.106, 18.164], [7.839, 2.472, 19.622], [9.301, 1.464, 14.765], [0.804, 5.156, 21.92], [4.304, 6.631, 23.304], [2.365, -0.13, 18.14], [9.557, 9.288, 22.198], [5.975, 5.021, 18.558], [7.637, 7.807, 19.517], [6.042, 3.699, 20.142], [9.485, 5.206, 18.323], [9.384, 6.631, 19.711], [9.554, 5.479, 23.737], [0.805, 1.374, 23.308], [6.058, 9.292, 22.202], [6.795, 2.66, 15.482], [6.056, 5.483, 23.734], [2.635, 8.846, 19.921], [3.278, 8.626, 17.312], [5.793, 8.195, 17.721], [7.809, -0.094, 21.909], [6.056, 2.669, 23.682], [9.557, 2.666, 23.69], [2.555, 9.294, 22.198], [2.553, 7.922, 23.67], [0.805, 7.882, 21.718], [7.807, 6.628, 23.307], [0.805, -0.091, 21.912], [9.556, 4.038, 22.215], [7.816, 2.628, 21.728], [6.052, 7.923, 23.676], [1.893, 8.197, 14.796], [4.307, 7.883, 21.718], [2.674, 1.219, 19.674], [2.582, 4.724, 18.166], [2.444, 3.803, 19.976], [9.836, 9.217, 15.658], [5.209, 9.855, 16.426], [0.524, 3.797, 18.021], [7.811, 7.878, 21.72], [4.305, 5.155, 21.921], [6.298, 1.266, 19.402], [4.31, -0.091, 21.914], [6.056, 4.043, 22.212], [2.558, 2.668, 23.682], [0.739, 1.128, 18.145], [9.619, 3.851, 20.108], [7.812, 3.955, 18.249], [0.804, 6.63, 23.304], [8.444, 8.796, 17.824], [4.502, 7.844, 19.527], [9.555, 0.222, 23.728], [9.462, 9.118, 20.101], [7.808, 5.155, 21.921], [2.553, 4.041, 22.211], [4.308, 2.631, 21.725], [0.503, -0.089, 13.522], [4.012, 6.071, 18.685], [4.282, 0.61, 17.663], [1.779, 0.244, 16.052], [7.83, 1.398, 15.858], [1.979, 4.517, 15.084], [7.034, -0.152, 16.04], [3.114, 3.899, 13.871], [5.556, 5.367, 16.501], [2.525, 3.466, 16.426], [0.417, 2.34, 16.215], [0.926, 9.63, 15.036], [8.702, 1.457, 17.407], [0.371, 4.181, 14.789], [4.706, 2.925, 15.838], [8.975, 7.863, 16.379], [2.658, 5.918, 16.065], [7.515, 6.376, 17.901], [4.81, 7.883, 15.373], [9.48, 1.281, 19.924], [3.115, 7.604, 15.881], [6.223, 6.959, 16.419]]}, "run_times": ["melt and quench of 2 cells with the learned potential PET-MAD, 64 runs (166 atoms): 2,285 to 4,811 s each on 4 vCPUs (AMD EPYC, Intel Xeon).", "r²SCAN relaxation, 128 runs (166 atoms): 95 to 694 s each on 16 vCPUs (AMD EPYC, Intel Xeon).", "HSE06 single point, 4 runs (166 atoms): 393 to 558 s each on 16 vCPUs (AMD EPYC)."]}